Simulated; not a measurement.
{"formula": "Y3Ir2Al3", "space_group": "Pnma", "property": "relaxed structure and formation energy", "method": {"name": "r²SCAN", "program": "dft", "known_error": "On alloys and other crystals with few anions or none in our tests, it missed measured formation enthalpies by 0.05 eV per atom and volumes by 1.5% on average. Its competing phases and elements may have used any of our builds. Put on one zero, their energies agreed within 0.13 meV per atom in nine of ten, but about one magnetic run in fifty ended in another state."}, "notes": ["A learned potential took the relaxation's first steps, and DFT finished it. No distortion of lower symmetry was looked for, except any that an order of spins or orbitals brings, so the crystal may be unstable against one.", "The values with spin–orbit coupling rest on a further run, with no atom moved. All the others leave it out.", "The hull is built from a list of measured and predicted phases of these elements, in the same method. Most of those were relaxed by a learned potential and then loosely by DFT, which in a few left the potential's cell as it was.", "In our tests the cohesive energies of 22 transition metals missed by 0.4 eV per atom on average, and a compound carries its elements' errors in proportion.", "The states at the Fermi level are averaged over about 0.1 eV.", "A label such as Y1 counts that element's sites, in the structure's order.", "The formation energy is relative to hcp Y (ferromagnetic in r²SCAN, unlike the real metal; the moments lower that metal by about 40 meV per Y atom), fcc Ir and fcc Al.", "Our list of phases has no other structure of this formula, so none was compared."], "structure": {"cell": {"a": 7.679, "b": 15.053, "c": 5.832}, "sites": [["Y", "4c", 0.1664, 0.25, 0.1327], ["Y", "8d", 0.0323, 0.1085, 0.6085], ["Ir", "8d", 0.1355, 0.6052, 0.8724], ["Al", "4c", 0.3249, 0.25, 0.6141], ["Al", "8d", 0.1592, 0.036, 0.0987]], "relaxed_in": "r²SCAN", "before_relaxation": {"source": "a calculated one from the Alexandria database", "space_group": "Pnma", "cell": {"a": 7.747, "b": 15.131, "c": 5.789}, "sites": [["Y", "4c", 0.1655, 0.25, 0.1297], ["Y", "8d", 0.0314, 0.1093, 0.6073], ["Ir", "8d", 0.1317, 0.6064, 0.8736], ["Al", "4c", 0.3239, 0.25, 0.6171], ["Al", "8d", 0.1623, 0.0359, 0.0981]]}}, "values": {"formation_energy_eV_per_atom": -0.849, "energy_above_hull_meV_per_atom": 66, "cohesive_energy_eV_per_atom": 5.52, "band_gap_eV": 0.0, "states_at_fermi_level_per_eV_per_atom": 0.76, "unenhanced_sommerfeld_coefficient_mJ_per_K2_per_mol_of_atoms": 1.79, "density_g_per_cm3": 7.21, "volume_Å3_per_atom": 21.07, "magnetic_order": "none", "formation_energy_with_spin_orbit_eV_per_atom": -0.846, "band_gap_with_spin_orbit_eV": 0.0, "states_at_fermi_level_with_spin_orbit_per_eV_per_atom": 0.74, "dimensions_of_bonding": 3, "is_polar": false, "nearest_neighbours_Å": {"Ir–Al": 2.47, "Y–Ir": 2.9, "Y–Al": 2.99}, "neighbours": {"Y1": "5 Al at 2.99 to 3.26 Å, 4 Ir (2 at 3.00 and 2 at 3.18 Å) and 6 Y (2 at 3.65, 2 at 3.80 and 2 at 3.87 Å)", "Y2": "4 Ir at 2.90 to 3.65 Å, 7 Al at 3.10 to 3.31 Å and 4 Y at 3.54 to 3.87 Å", "Ir": "4 Al at 2.47 to 2.61 Å and 5 Y at 2.90 to 3.29 Å", "Al1": "2 Ir at 2.61 Å (113° apart) and 7 Y at 2.99 to 3.26 Å", "Al2": "3 Ir (1 at 2.47, 1 at 2.50 and 1 at 2.51 Å), 1 Al at 2.91 Å and 6 Y at 3.13 to 3.31 Å"}, "lowest_mixture_of_other_formulas": [{"formula": "Y6Ir5Al7", "space_group": "P6_3/mcm", "share_of_atoms": 0.844, "formation_energy_eV_per_atom": -0.984, "structure_is_by_analogy": true}, {"formula": "Y8IrAl3", "space_group": "P6_3mc", "share_of_atoms": 0.125, "formation_energy_eV_per_atom": -0.471, "structure_is_from": "our own calculations"}, {"formula": "Y2IrAl3", "space_group": "P6_3/mmc", "share_of_atoms": 0.031, "formation_energy_eV_per_atom": -0.832, "structure_is_from": "OQMD"}], "energy_above_that_mixture_meV_per_atom": 66}, "notes_on_the_results": {"notes": ["No lower state came from starting with parallel or opposed spins."]}, "run_times": {"relaxation_and_ground_state": ["The learned potential PET-MAD, first guess at the structure, which DFT may not use (32 atoms): 11 s on 4 vCPUs (Intel Xeon).", "r²SCAN single point, 25 runs: from 14 s (32 atoms, 64 k-points, light settings) to 2.2 min (64 atoms, 24 k-points, spin-polarised, light settings) on 16 vCPUs (Intel Xeon), summing to 21 min.", "r²SCAN relaxation (32 atoms, 60 k-points, 6 steps): 41 s on 16 vCPUs (Intel Xeon).", "r²SCAN single point with band energies (32 atoms, 64 k-points, bands at 84 k-points): 80 s on 16 vCPUs (Intel Xeon).", "r²SCAN single point with density of states (32 atoms, 40 k-points, 320-point k-mesh for the density of states): 66 s on 16 vCPUs (Intel Xeon).", "r²SCAN+SOC single point with density of states (32 atoms, 40 k-points, 320-point k-mesh for the density of states): 3.1 min on 16 vCPUs (Intel Xeon).", "Together these used 7.4 vCPU-hours."]}}